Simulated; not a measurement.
{"formula": "SrCaPb", "space_group": "Pnma", "property": "band gap under pressure", "method": {"name": "r²SCAN, from cells of slightly less and more volume with the shape and atoms relaxed, at 0 K", "program": "dft", "known_error": "In our tests of r²SCAN on nine mostly stiff crystals without moments, the gap's dE/d ln V was on average 1.0 eV from the measured one and its dE/dP 7 meV per GPa, though a soft crystal's error per GPa can be many times that."}, "notes": ["The slopes leave out spin–orbit coupling, which can change them.", "The remaining notes are on the crystal's structure and ground state.", "Without spin–orbit coupling, the gap in r²SCAN of a compound of Pb, Bi or Po can be far wider than the real one, as it is in PbTe and Bi₂Te₃.", "With spin–orbit coupling a gap in r²SCAN is usually too narrow, so it needn't be nearer the real one than the gap without."], "structure": {"cell": {"a": 8.515, "b": 5.21, "c": 9.663}, "sites": [["Sr", "4c", 0.0209, 0.25, 0.1819], ["Ca", "4c", 0.1487, 0.25, 0.5715], ["Pb", "4c", 0.2648, 0.25, 0.8919]], "relaxed_in": "r²SCAN", "starting_structure": "a measured one from the Crystallography Open Database"}, "values": {"gap_slope_with_pressure_meV_per_GPa": -36.1, "gap_slope_with_log_volume_eV": 1.08, "least_direct_gap_slope_with_log_volume_eV": 1.1, "hydrostatic_bulk_modulus_GPa": 29.9}, "ground_state": {"method": "r²SCAN", "program": "dft", "energy_above_hull_meV_per_atom": 0, "band_gap_eV": 0.59, "band_gap_with_spin_orbit_eV": 0.41, "magnetic_order": "none"}, "notes_on_the_results": {"notes": ["With 2% less and more volume (steps of 0.02 in ln V), and the shape and atoms relaxed, the pressure changes by +0.62 and −0.58 GPa, which is a bulk modulus of 29.9 GPa. Each 1% of volume changes a by 0.42%, b by 0.24% and c by 0.34%.", "The r²SCAN gap changes by −22 meV when squeezed and by +21 meV when stretched, so dE/d ln V is 1.08 eV and dE/dP is −36.1 meV per GPa.", "The least direct gap changes by −22 meV when squeezed and by +22 meV when stretched, so its dE/d ln V is 1.10 eV and its dE/dP is −36.9 meV per GPa."]}, "run_times": {"this_property": ["r²SCAN relaxation in a fixed cell, 8 runs (12 atoms, 90 k-points): from 10 s (1 step) to 19 s (3 steps) on 16 vCPUs (AMD EPYC), summing to 1.8 min.", "r²SCAN single point with band energies, 3 runs (12 atoms, bands at 53 k-points): from 12 s (60 k-points) to 18 s (48 k-points) on 16 vCPUs (AMD EPYC), summing to 43 s.", "Together these used 41 vCPU-minutes."]}}